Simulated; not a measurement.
{"film": "amorphous InGaZnO₄ of low density (5.24 g/cm³)", "defect": "one added H", "method": "Plane-wave PAW DFT in VASP 6.6.1, with the potentials In_d, Ga_d_GW, Zn, O and H, at 450 eV, in a periodic amorphous cell of about 72 metal atoms, made self-consistent at the one k-point (¼, ¼, ¼). Each run begins with a rough one in PBEsol, which in a charged cell gives a BRMIX warning, as it starts from neutral atoms. Every run is a single point at a structure that r²SCAN relaxed in our DFT code, in a cell that a learned potential had quenched. A defect's structure is a minimum from a search about one site. It needn't be the lowest there, nor its charge the stable one. The cell has one defect for about 100 O, and a uniform background cancels any charge. Its O are matched to the perfect film's by the least movement, which also names any vacant site, and a distance from the defect is from the nearest of that site and its H. r²SCAN and LAK are meta-GGAs, and HSE06 is a screened hybrid. A quadrupole coupling, as NMR sees it, is C_Q = eQV_zz/h, where V_zz is the largest principal value in size of the electric field gradient at the nucleus, with the atoms at rest and no spin. η is that tensor's asymmetry, from 0 to 1, and near 1 the sign of C_Q means little. Q is 2.85783 for ²H, −25.58 for ¹⁷O, 772 for ¹¹⁵In, 107 for ⁷¹Ga and 122 for ⁶⁷Zn, in mb (Pyykkö, Mol. Phys. 116, 1328, 2018), the last good to 8%. The cores are frozen, so their polarisation is left out. The atoms described are any H, any hydroxyl's O, the nearest metal to any H on metal and, where electrons are trapped, the nearby metal or pair of metals whose spheres gain most s electrons in r²SCAN. Beside an H, those must also match the metals that hold the electrons in our DFT code. If that leaves no O or no metal, the most changed one is added, which is that within 4 Å whose 1s level the defect moves most, up or down. In, Ga and Zn count as bonded to O within 2.65, 2.35 and 2.5 Å, and to H within 2.45, 2.2 and 2.25, and H to O within 1.3.", "film's_making": "The film is modelled by 8 cubic, periodic and stoichiometric cells of 168 atoms, with no surface and no hydrogen of their own. A learned potential cooled each from a melt, at 10 K/ps from 1,900 to 700 K, in a swollen box that it then released, which left it less dense, with wider voids. r²SCAN relaxed the cells to zero pressure, though a cube keeps a shear stress of about 1 GPa, and aged them: it put a vacancy (neutral, and +2) or a proton at each O, or a hydride beside each metal atom, relaxed, undid that and relaxed again, and kept any form that was over 0.04 eV lower with no O–O or metal–metal bond. A wider search can still find lower ones. A sputtered or ALD film isn't made so, and its structure may differ.", "known_errors": "Against PySCF's r²SCAN with all electrons in 11 small molecules, the gradients at In, Ga and Zn were on average 10 to 12% too small with the usual potentials, and 2 to 4% with semicore ones, which free the next s and p shells. With either they were about 4% too small at O, and 3% too large at H. In four cells of amorphous InGaZnO₄, semicore potentials raised In's by 10%, Ga's by 9% and Zn's by 4%. No value here is corrected for that. In five defects' cells with the usual potentials, a cutoff of 600 eV or four k-points moved an element's in r²SCAN by under 1% on average. No larger cell was tried, and no second code has repeated a film.", "lab_check": "Against seven measured couplings of Zn, Ga and O in crystalline oxides and hydroxides, r²SCAN's median miss was 20%, which misses our bar of 15%, LAK's 20% and HSE06's 18%. r²SCAN's were 20 to 26% too small at three Ga, 43% at the one Zn, and up to 17% too large at three O. With semicore potentials, which we tried afterwards, its median miss was 18%. We found none at In or H, or in a film.", "series": "Quadrupole couplings: added H atoms in amorphous InGaZnO₄ of low density (5.24 g/cm³)", "cell": {"name": "cell 5, site 109", "atoms_with_no_defect": "In24 Ga24 Zn24 O96", "side_Å": 13.19, "film's_density_g/cm³": 5.24}, "charge": "−1", "hydrogen_is": "H on metal", "atoms_within_4_Å_of_the_defect_or_described_below,_by_their_numbers_in_this_cell,_xyz_in_Å": "H 168: 0.00 0.00 0.00; Ga 43: 0.94 0.81 0.91; O 109: -0.84 -0.28 -2.40; O 80: -0.37 2.32 1.17; O 101: 2.11 -0.56 -1.45; Ga 33: 0.70 -1.32 -2.32; O 123: 1.80 -0.43 2.09; Zn 62: -1.77 2.36 -0.27; Ga 27: -0.24 1.40 -2.75; O 87: 0.09 -2.81 -1.47; O 117: 1.33 2.10 -2.12; O 136: 2.33 2.06 1.22; O 148: -3.26 1.16 -0.67; O 133: -1.25 2.81 -2.05; Zn 50: 0.92 -3.63 -0.01; Zn 52: 2.97 1.19 -1.95; O 154: -3.30 -0.85 1.61; Ga 29: 2.05 -2.18 2.55", "about_this_form": ["This form came from a search for H on metal, which usually isn't the lowest at this charge: in r²SCAN a hydroxyl beside a metal–metal bond is often lower."], "nuclei": [{"nucleus": "²H of atom 168", "is": "an H on metal", "neighbours_(and_how_many_O_each_metal_has)": "Ga at 1.53 Å (3 O); nearest O at 2.56 and 2.62 Å", "C_Q_MHz": {"r²SCAN": 0.078, "LAK": 0.081, "HSE06": 0.078}, "η": {"r²SCAN": 0.02, "LAK": 0.02, "HSE06": 0.02}}, {"nucleus": "¹⁷O of atom 101", "is": "the most changed O within 4 Å", "neighbours_(and_how_many_O_each_metal_has)": "Ga at 1.83 Å (4 O), Zn at 2.02 Å (4 O), In at 2.08 Å (5 O)", "from_the_defect_Å": 2.63, "in_the_perfect_film": "Ga at 1.87 Å (4 O), Ga at 1.88 Å (4 O), In at 2.20 Å (5 O)", "moved_from_there_Å": 0.61, "in_the_perfect_film_in_r²SCAN": {"C_Q_MHz": 6.68, "η": 0.53}, "C_Q_MHz": {"r²SCAN": 4.05, "LAK": 3.72, "HSE06": 4.2}, "η": {"r²SCAN": 0.72, "LAK": 0.77, "HSE06": 0.73}}, {"nucleus": "⁷¹Ga of atom 43", "is": "the nearest metal to an H on metal", "neighbours": "O at 1.89, 1.92 and 2.02 Å; H at 1.53 Å; nearest metal In at 3.04 Å", "from_the_defect_Å": 1.53, "in_the_perfect_film": "O at 1.86, 1.87, 1.91 and 1.93 Å; nearest metal In at 3.06 Å", "moved_from_there_Å": 0.76, "in_the_perfect_film_in_r²SCAN": {"C_Q_MHz": 22.5, "η": 0.69}, "C_Q_MHz": {"r²SCAN": -46.4, "LAK": -46.4, "HSE06": -47.8}, "η": {"r²SCAN": 0.92, "LAK": 0.92, "HSE06": 0.91}}], "other_atoms_within_4_Å": {"columns": "the atom (and its neighbours), its distance from the defect in Å, C_Q in MHz in the perfect film in r²SCAN, the same here in r²SCAN, LAK and HSE06, and η here in r²SCAN", "rows": ["O 109 (Ga2Zn) 2.56 4.43 4.93 4.70 5.03 0.53", "O 80 (In2GaZn, was InGaZn) 2.62 5.29 0.88 0.83 0.91 0.55", "Ga 33 (4 O) 2.76 -12.3 14.2 14.3 14.8 0.06", "O 123 (InGa2) 2.79 5.12 -4.79 -4.49 5.02 0.99", "Zn 62 (4 O) 2.96 29.0 32.3 32.8 32.8 0.24", "Ga 27 (4 O) 3.09 12.8 -13.9 -14.0 -14.7 0.83", "O 87 (InGaZn) 3.17 4.21 4.32 4.02 4.49 0.61", "O 117 (GaZn2) 3.27 3.44 4.75 4.41 4.91 0.42", "O 136 (In2Ga, was In2GaZn) 3.34 2.89 3.32 3.04 3.53 0.71", "O 148 (InGaZn) 3.53 5.43 5.31 4.84 5.55 0.75", "O 133 (GaZn3) 3.69 2.31 2.44 2.39 2.50 0.61", "Zn 50 (4 O) 3.74 -30.9 -31.6 -31.7 -33.1 0.59", "Zn 52 (4 O, was 3 O) 3.75 51.5 47.9 49.0 48.2 0.26", "O 154 (In2Zn) 3.77 3.20 3.21 2.89 3.39 0.80", "Ga 29 (4 O) 3.94 13.4 14.4 14.5 15.0 0.52"]}, "run_times": ["r²SCAN ground state, with core levels and field gradients, in VASP, 2 runs (168 to 169 atoms): 554 to 764 s each on 16 vCPUs (AMD EPYC, Intel Xeon).", "LAK ground state, with core levels and field gradients, in VASP (169 atoms): 1,096 s on 16 vCPUs (AMD EPYC).", "HSE06 ground state, with core levels and field gradients, in VASP (169 atoms): 2,961 s on 16 vCPUs (AMD EPYC)."]}